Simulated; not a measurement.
{"property": "core-level binding energies and their shifts (XPS)", "surface": "Ir(111), with a quarter layer of O in fcc hollows (2×2)", "species": "Cr(CO)6 (hexacarbonylchromium), after a reaction on the surface. It is split into C4CrO4 (bonded to the surface's Ir), CO2 (with O from the slab, with no bond to the surface) and CO (bonded to the surface's Ir). Within the adsorbate 2 Cr–C bonds opened. Within the slab 3 Ir–O bonds opened.", "structure_from": "r²SCAN+rVV10 in our DFT code relaxed it, after a search with a learned potential. That search was for the whole adsorbate and met this product on the way, so other products may lie lower, and the barrier to it wasn't calculated. In that functional it lies at -3.10 eV from the clean slab and the free adsorbate.", "series": ["Core levels of the products of the adsorption of the metal carbonyls on Ir(111), with a quarter layer of O in fcc hollows (2×2), changing the metal"], "slab": "The slab was cut from the bulk crystal, with 4 atomic layers. The lowest 2 are held at the bulk's places. Here its cell has 64 Ir, 10 O, Cr and 6 C in all, on 1.02 nm², which makes 0.98 of the added species per nm².", "definition": "A binding energy is the energy that takes one electron out of that atom's core shell, with the other electrons relaxed and the nuclei held, as in the main line of an X-ray photoelectron spectrum (XPS). It counts from the Fermi level. For a shift from a gas, the clean face's work function is added. A shift is this line less the other, so that a positive one is a higher binding energy. Its initial-state part is the change in the depth of the shell's Kohn–Sham level without a hole, and its final-state part is the rest, which is negative where the hole is better screened. Satellites, multiplets and vibrations are left out.", "method": "Plane-wave PAW DFT in VASP 6.6.1, in r²SCAN, RPBE and PBEsol, all on that one structure, with a cutoff of 450 eV, real-space projectors, Gaussian smearing of 0.15 eV, a shifted 3×3 mesh, and the Coulomb kernel cut off across the vacuum. The PAW files are Ir, O, Cr_sv and C. Each energy is the difference of two self-consistent total energies, with and without the hole (ΔSCF). The hole is spherical and has no spin, and the rest of the core is frozen. The runs have no spin. The electron goes to the Fermi level. Our own classical correction, for a charge and its mirror image with the calculated dipole, takes out the repulsion of the hole's periodic images. Charges are Bader's, from critic2, and count the hole's own. They're only a rough guide to a shift, since a hole makes its atom's basin swell, and the border between two atoms of one element moves easily. So a species' gain of Bader electrons overstates what the hole draws from the slab, most of all where its atom is bonded to the surface. A bond here is a distance within about 0.4 Å of the sum of two covalent radii.", "scale": "The calculation gives only differences, so each functional is made to match one measured line of each element, which no shift depends on: Cr 2p3/2 at 574.26 eV from the Fermi level in chromium (as given by NIST Technical Note 1289); O 1s at 539.9 eV in H2O gas (as given by Ozaki et al., 2016); C 1s at 290.84 eV in CH4 gas (as given by Wang and Chong, 2025); Ir 4f7/2 at 60.8 eV from the Fermi level in iridium (as given by the X-Ray Data Booklet).", "known_errors": "Our lab check was on faces of metals, clean and with atoms or small molecules. r²SCAN missed 19 measured shifts of the substrate's own top atoms by 0.07 eV on average, or 20% of their mean size (RPBE by 0.06 eV and PBEsol by 0.06 eV), and by 0.1 at most, and had the right sign in 15 of the 15 of 0.2 eV or more. It missed 34 binding energies by 0.20 eV on average, or 0.05% (RPBE by 0.26 eV and PBEsol by 0.27 eV), and by 0.7 at most. In a change of those from one species or surface to another it missed by 0.29 eV, or 23% of the changes' mean size. That met our own marks. It had no case like this one, with such a species on this sort of substrate, so these values' errors may be larger. A transition metal's own line in a compound is less sure: r²SCAN missed 6 measured shifts of Ti, Cr, Fe and Co between gases by 0.45 eV on average, or 18% (HSE06 by 0.30 eV). The scale of Cr is set in a metallic crystal, and carries over to other materials less well. On such scales r²SCAN's binding energies of gases were off from measurements by -0.1 to +0.1 eV for Sn, -1.2 to -0.3 eV for Ti, -1.1 to -0.3 eV for Cr, +0.3 to +0.4 eV for Fe and +0.2 to +0.9 eV for Co (at most 0.3%), and no other element was tested. A distance between such a line and another element's has that error too, and shifts between like compounds should be surer. On the molecules by which we chose the PAW files, r²SCAN's shifts differed on average from those of all-electron PySCF, whose whole core relaxes, by 0.07 eV for Cr (1%; 2 molecules; 0.01 eV in the final-state part alone), 0.03 eV for O (2%; 8 molecules; 0.05 eV in the final-state part alone) and 0.05 eV for C (1%; 10 molecules; 0.03 eV in the final-state part alone). No all-electron calculation has tested the frozen core of Ir. In tests on Al, Cu or Ru, a line moved by 0.02 eV on average and 0.07 at most with the holes twice as far apart, at the same coverage (6 holes, in PBEsol); by 0.01 eV on average and 0.02 at most with a finer k-mesh (6 holes, in PBEsol); by 0.04 eV on average and 0.14 at most with a cutoff of 600 eV and exact projectors (6 holes, in r²SCAN). At the top of a tall species the holes' distance moved one by 0.11 eV. No thicker slab of a metal was tested. No shift of a surface species from a free molecule was checked against measurements, and such a one also has the error of the face's vacuum level. The lines are for this coverage, and include the field of the species in the other cells. In three PBEsol tests outside metals, a quarter of the coverage moved a line by 0.14 to 0.37 eV, or 14 to 27% of the species' change to the vacuum level. A line also depends on its structure: bonds 0.02 Å shorter moved one molecule's Hf 4f by 0.22 eV.", "not_calculated": "The lines of 1 further sort of atom in or beside the species.", "substrate": {"about": "Its own lines are of a hole in a supercell of 64 atoms of the bulk crystal, at the slab's calculated lattice. The scales' crystals have lattices of their own, so even a pure metal's line can differ a little from the one that sets its scale.", "binding_energy_eV": {"Ir 4f7/2": {"r²SCAN": 60.81, "RPBE": 60.81, "PBEsol": 60.81}}, "clean_face's_work_function_eV": {"r²SCAN": 5.71, "RPBE": 5.47, "PBEsol": 5.73}, "work_function_with_the_species_in_r²SCAN_eV": 5.79}, "lines": [{"line": "Cr 2p3/2", "atom": "Cr1", "which_is": "Cr in C4CrO4, bonded to 4 C, and to 3 Ir of the surface", "atoms_like_it_with_itself": 1, "bond_lengths_ang": {"C": [1.84, 1.85, 1.88, 1.91], "surface Ir": [2.58, 2.61, 3.02]}, "height_over_the_clean_face's_outermost_heavy_atom_ang": 1.0, "binding_energy_eV": {"r²SCAN": 574.06, "RPBE": 574.12, "PBEsol": 574.07}, "shifts": [{"from": "free Cr(CO)6's Cr bonded to 6 C", "eV": {"r²SCAN": -1.89, "RPBE": -2.01, "PBEsol": -1.89}, "initial-state_part_in_r²SCAN_eV": 0.69, "final-state_part_in_r²SCAN_eV": -2.58}], "in_r²SCAN": {"bader_charge_without_and_with_the_hole_e": [1.16, 0.91], "species'_gain_of_bader_electrons_with_the_hole": 0.97, "correction_for_the_hole's_images_already_included_eV": -0.01}}, {"line": "O 1s", "atom": "O2", "which_is": "O in C4CrO4, bonded to C, and to Ir of the surface", "atoms_like_it_with_itself": 1, "bond_lengths_ang": {"C": [1.21], "surface Ir": [2.23]}, "height_over_the_clean_face's_outermost_heavy_atom_ang": 0.9, "binding_energy_eV": {"r²SCAN": 531.41, "RPBE": 531.39, "PBEsol": 531.52}, "shifts": [{"from": "free Cr(CO)6's O bonded to C", "eV": {"r²SCAN": -2.79, "RPBE": -2.82, "PBEsol": -2.65}, "initial-state_part_in_r²SCAN_eV": 0.1, "final-state_part_in_r²SCAN_eV": -2.89}], "in_r²SCAN": {"bader_charge_without_and_with_the_hole_e": [-1.13, -0.74], "species'_gain_of_bader_electrons_with_the_hole": 0.81, "correction_for_the_hole's_images_already_included_eV": 0.0}}, {"line": "C 1s", "atom": "C3", "which_is": "C in C4CrO4, bonded to O and Cr, and to 2 Ir of the surface", "atoms_like_it_with_itself": 1, "bond_lengths_ang": {"O": [1.21], "Cr": [1.88], "surface Ir": [2.12, 2.53]}, "height_over_the_clean_face's_outermost_heavy_atom_ang": 0.6, "binding_energy_eV": {"r²SCAN": 285.66, "RPBE": 285.59, "PBEsol": 285.79}, "shifts": [{"from": "free Cr(CO)6's C bonded to O and Cr", "eV": {"r²SCAN": -2.19, "RPBE": -2.16, "PBEsol": -2.04}, "initial-state_part_in_r²SCAN_eV": 0.88, "final-state_part_in_r²SCAN_eV": -3.07}], "in_r²SCAN": {"bader_charge_without_and_with_the_hole_e": [0.65, -0.06], "species'_gain_of_bader_electrons_with_the_hole": 1.0, "correction_for_the_hole's_images_already_included_eV": 0.0}}, {"line": "C 1s", "atom": "C4", "which_is": "C in CO, bonded to O, and to Ir of the surface", "atoms_like_it_with_itself": 1, "bond_lengths_ang": {"O": [1.15], "surface Ir": [1.84]}, "height_over_the_clean_face's_outermost_heavy_atom_ang": 0.8, "binding_energy_eV": {"r²SCAN": 286.12, "RPBE": 285.94, "PBEsol": 286.15}, "shifts": [{"from": "free Cr(CO)6's C bonded to O and Cr", "eV": {"r²SCAN": -1.73, "RPBE": -1.81, "PBEsol": -1.68}, "initial-state_part_in_r²SCAN_eV": 0.78, "final-state_part_in_r²SCAN_eV": -2.51}], "in_r²SCAN": {"bader_charge_without_and_with_the_hole_e": [0.99, 0.29], "species'_gain_of_bader_electrons_with_the_hole": 1.11, "correction_for_the_hole's_images_already_included_eV": 0.0}}, {"line": "C 1s", "atom": "C5", "which_is": "C in CO, bonded to O, and to O of the surface", "atoms_like_it_with_itself": 1, "bond_lengths_ang": {"O": [1.17], "surface O": [1.16]}, "height_over_the_clean_face's_outermost_heavy_atom_ang": 2.0, "binding_energy_eV": {"r²SCAN": 289.12, "RPBE": 288.71, "PBEsol": 288.8}, "shifts": [{"from": "free Cr(CO)6's C bonded to O and Cr", "eV": {"r²SCAN": 1.27, "RPBE": 0.96, "PBEsol": 0.97}, "initial-state_part_in_r²SCAN_eV": 1.87, "final-state_part_in_r²SCAN_eV": -0.6}], "in_r²SCAN": {"bader_charge_without_and_with_the_hole_e": [2.23, 0.94], "species'_gain_of_bader_electrons_with_the_hole": 1.59, "correction_for_the_hole's_images_already_included_eV": -0.02}}, {"line": "O 1s", "atom": "O6", "which_is": "O in CO, bonded to C", "atoms_like_it_with_itself": 2, "bond_lengths_ang": {"C": [1.15]}, "height_over_the_clean_face's_outermost_heavy_atom_ang": 1.9, "binding_energy_eV": {"r²SCAN": 531.91, "RPBE": 531.85, "PBEsol": 531.94}, "shifts": [{"from": "free Cr(CO)6's O bonded to C", "eV": {"r²SCAN": -2.29, "RPBE": -2.36, "PBEsol": -2.23}, "initial-state_part_in_r²SCAN_eV": 0.04, "final-state_part_in_r²SCAN_eV": -2.33}], "in_r²SCAN": {"bader_charge_without_and_with_the_hole_e": [-1.11, -0.7], "species'_gain_of_bader_electrons_with_the_hole": 0.93, "correction_for_the_hole's_images_already_included_eV": -0.01}}, {"line": "C 1s", "atom": "C7", "which_is": "C in C4CrO4, bonded to O and Cr", "atoms_like_it_with_itself": 3, "bond_lengths_ang": {"O": [1.15], "Cr": [1.84]}, "height_over_the_clean_face's_outermost_heavy_atom_ang": 2.0, "binding_energy_eV": {"r²SCAN": 285.67, "RPBE": 285.51, "PBEsol": 285.7}, "shifts": [{"from": "free Cr(CO)6's C bonded to O and Cr", "eV": {"r²SCAN": -2.18, "RPBE": -2.24, "PBEsol": -2.12}, "initial-state_part_in_r²SCAN_eV": 0.2, "final-state_part_in_r²SCAN_eV": -2.38}], "in_r²SCAN": {"bader_charge_without_and_with_the_hole_e": [0.93, 0.3], "species'_gain_of_bader_electrons_with_the_hole": 0.86, "range_of_the_like_atoms'_initial-state_shifts_from_this_one_eV": [-0.16, 0.11], "correction_for_the_hole's_images_already_included_eV": -0.01}}, {"line": "O 1s", "atom": "O8", "which_is": "O in C4CrO4, bonded to C", "atoms_like_it_with_itself": 3, "bond_lengths_ang": {"C": [1.15]}, "height_over_the_clean_face's_outermost_heavy_atom_ang": 2.6, "binding_energy_eV": {"r²SCAN": 532.05, "RPBE": 531.99, "PBEsol": 532.06}, "shifts": [{"from": "free Cr(CO)6's O bonded to C", "eV": {"r²SCAN": -2.15, "RPBE": -2.22, "PBEsol": -2.11}, "initial-state_part_in_r²SCAN_eV": -0.01, "final-state_part_in_r²SCAN_eV": -2.14}], "in_r²SCAN": {"bader_charge_without_and_with_the_hole_e": [-1.13, -0.71], "species'_gain_of_bader_electrons_with_the_hole": 0.81, "range_of_the_like_atoms'_initial-state_shifts_from_this_one_eV": [-0.01, 0.29], "correction_for_the_hole's_images_already_included_eV": -0.03}}, {"line": "Ir 4f7/2", "atom": "Ir9", "which_is": "surface Ir bonded to 9 Ir, and to O and C of the species", "atoms_like_it_with_itself": 1, "bond_lengths_ang": {"Ir": "2.64 to 2.80", "species O": [2.23], "species C": [2.53]}, "height_over_the_clean_face's_outermost_heavy_atom_ang": -1.3, "binding_energy_eV": {"r²SCAN": 60.49, "RPBE": 60.49, "PBEsol": 60.5}, "shifts": [{"from": "the substrate's own line", "eV": {"r²SCAN": -0.32, "RPBE": -0.32, "PBEsol": -0.3}, "initial-state_part_in_r²SCAN_eV": -0.33, "final-state_part_in_r²SCAN_eV": 0.01}], "in_r²SCAN": {"bader_charge_without_and_with_the_hole_e": [0.14, -0.03], "correction_for_the_hole's_images_already_included_eV": 0.0}}, {"line": "O 1s", "atom": "O10", "which_is": "surface O bonded to C of the species", "atoms_like_it_with_itself": 1, "bond_lengths_ang": {"species C": [1.16]}, "height_over_the_clean_face's_outermost_heavy_atom_ang": 2.3, "binding_energy_eV": {"r²SCAN": 533.51, "RPBE": 533.39, "PBEsol": 533.38}, "in_r²SCAN": {"bader_charge_without_and_with_the_hole_e": [-1.11, -0.64], "correction_for_the_hole's_images_already_included_eV": -0.05}}, {"line": "Ir 4f7/2", "atom": "Ir11", "which_is": "surface Ir bonded to 9 Ir, and to C and Cr of the species", "atoms_like_it_with_itself": 1, "bond_lengths_ang": {"Ir": "2.70 to 2.75", "species C": [2.12], "species Cr": [2.58]}, "height_over_the_clean_face's_outermost_heavy_atom_ang": -1.2, "binding_energy_eV": {"r²SCAN": 60.75, "RPBE": 60.74, "PBEsol": 60.73}, "shifts": [{"from": "the substrate's own line", "eV": {"r²SCAN": -0.06, "RPBE": -0.07, "PBEsol": -0.07}, "initial-state_part_in_r²SCAN_eV": -0.19, "final-state_part_in_r²SCAN_eV": 0.13}], "in_r²SCAN": {"bader_charge_without_and_with_the_hole_e": [-0.07, -0.23], "correction_for_the_hole's_images_already_included_eV": 0.0}}, {"line": "Ir 4f7/2", "atom": "Ir12", "which_is": "surface Ir bonded to O and 9 Ir, and to Cr of the species", "atoms_like_it_with_itself": 2, "bond_lengths_ang": {"O": [2.05], "Ir": "2.63 to 2.82", "species Cr": [3.02]}, "height_over_the_clean_face's_outermost_heavy_atom_ang": -1.2, "binding_energy_eV": {"r²SCAN": 60.56, "RPBE": 60.58, "PBEsol": 60.6}, "shifts": [{"from": "the substrate's own line", "eV": {"r²SCAN": -0.24, "RPBE": -0.23, "PBEsol": -0.21}, "initial-state_part_in_r²SCAN_eV": -0.26, "final-state_part_in_r²SCAN_eV": 0.02}], "in_r²SCAN": {"bader_charge_without_and_with_the_hole_e": [0.18, 0.02], "correction_for_the_hole's_images_already_included_eV": 0.0}}], "agreement_of_the_functionals": {"shifts_whose_sign_they_agree_on": 10, "shifts_whose_sign_they_disagree_on": 0, "other_shifts_within_0.1_eV_of_zero_in_one_or_more": 1, "their_mean_span": "0.12 eV, or 8% of the shifts' mean size"}, "clean_face's_top_atoms'_binding_energies_in_r²SCAN_eV": ["O bonded to 3 Ir, 0.0 Å deep: 530.22", "Ir bonded to O and 9 Ir, 1.2 Å deep: 60.71", "Ir bonded to 9 Ir, 1.3 Å deep: 60.08", "Ir bonded to 12 Ir, 3.4 Å deep: 60.88"], "structure": {"about": "In Å, with z along the outward normal. The atoms with lines are numbered, and the rest of the species and the slab's nearest atoms follow.", "cell_ang": [[10.844, 0.0, 0.0], [-5.422, 9.391, 0.0], [0.0, 0.0, 21.0]], "atoms": ["Cr1 0.00 0.00 0.00", "O2 0.11 -3.00 -0.15", "C3 -0.12 -1.84 -0.39", "C4 -2.49 1.72 -0.24", "C5 4.53 0.94 0.92", "O6 -2.74 2.05 0.84", "C7 1.42 -0.65 0.97", "O8 2.28 -1.06 1.60", "Ir9 0.49 -3.37 -2.31", "O10 5.48 0.35 1.22", "Ir11 -0.84 -1.02 -2.21", "Ir12 1.86 -0.93 -2.20", "C -1.26 -0.44 1.29", "O -2.03 -0.77 2.07", "O 3.58 1.54 0.62", "C 0.43 1.51 1.09", "O 0.69 2.32 1.85", "Ir -2.21 1.33 -2.01", "O 3.27 -1.80 -1.00", "O 5.94 -6.35 -1.00", "Ir 0.53 1.34 -2.18", "Ir 0.52 -4.89 -4.47", "Ir 3.23 1.36 -2.31", "Ir 1.92 -5.64 -2.26", "Ir 1.86 -2.55 -4.47", "Ir -0.84 -2.55 -4.50", "Ir -0.91 -5.67 -2.27", "Ir 0.52 -0.20 -4.44", "Ir -2.24 -3.36 -2.35", "Ir -2.17 -0.19 -4.44", "Ir -3.57 -1.00 -2.32", "Ir 3.24 -3.38 -2.25", "Ir 3.22 -0.21 -4.49", "Ir 4.63 -0.97 -2.25", "O 0.48 -6.44 -1.03", "Ir 5.91 1.31 -2.26", "Ir 4.53 -5.63 -2.25"]}, "run_times": ["the ground state of a slab in VASP, in PBEsol and then RPBE and then r²SCAN (81 atoms): 2,869 s on 16 vCPUs (AMD EPYC).", "a core hole of a slab in VASP, in PBEsol and then RPBE and then r²SCAN, 12 runs (81 atoms): 2,143 to 3,890 s each on 16 vCPUs (AMD EPYC, Intel Xeon)."]}